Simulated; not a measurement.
{"series": "Si(CH3)3(N(C(CH3)(NCH3))(CH3))* → Me-amd* + Si(CH3)3* (Me-amd is N,N'-dimethylacetamidinate, C4H9N2), on the clean faces of conductors", "what_changes": "the face", "about": "These values are gathered from the members' own records, and the series may have further members that aren't given here. A pair of members is compared in the methods that have both. The methods disagree on it if two put it in opposite orders, each by more than any stated margin, and it's otherwise too close to tell if one is within that margin. Signs are counted likewise. A percentage is null where the mean size is within the margin. Agreement between methods doesn't show that they're right.", "quantities": [{"quantity": "the reaction's energy, in eV", "methods_and_checks": ["Plane-wave PAW DFT. rev-vdW-DF2 made the structures and vibrations, from starts that learned potentials proposed, and r²SCAN+rVV10, optB88-vdW and RPBE are single points on those structures. optB88-vdW is close kin to rev-vdW-DF2, so their agreement shows little, and RPBE has no dispersion, so it binds large fragments too weakly. A star marks what is adsorbed. Each fragment is alone in its cell on a clean face, where a film that grows is crowded and rough. Energies are electronic, with no zero-point energy unless they say so. Against 9 binding energies of H, O and small molecules on Ru, Rh and Ir, derived from measurements, the mean absolute error was 0.33 eV (29% of the mean size) in rev-vdW-DF2, 0.49 (43%) in r²SCAN+rVV10, 0.33 (29%) in optB88-vdW and 0.29 (25%) in RPBE. In rev-vdW-DF2, all of them were too strong. RPBE's error is mostly that of NH₃ and two alkanes, which it binds too weakly or not at all. In rev-vdW-DF2, 7 differences between them of over 0.2 eV (0.61 on average) were 25% off, and 100% had the right sign. So rev-vdW-DF2 missed our pass mark (0.2 eV and 25%, with differences under 50% off and 85% right in sign). Trends between faces are barely tested. No measured case had a halogen, a precursor or a large ligand, or was on Mo or a compound."], "members": [{"member": "Co(0001)", "note": "Si(CH3)3(N(C(CH3)(NCH3))(CH3))* is taken as it lands from the gas, with no full bond from its Si to the slab. A form with one may be much lower, and may be the one in which it lands on another face.", "rev-vdW-DF2": -0.59, "r²SCAN+rVV10": -0.67, "optB88-vdW": -0.54, "RPBE": -0.95}, {"member": "Cu(111)", "note": "Si(CH3)3(N(C(CH3)(NCH3))(CH3))* is taken as it lands from the gas, with no full bond from its Si to the slab. A form with one may be much lower, and may be the one in which it lands on another face.", "rev-vdW-DF2": -0.01, "r²SCAN+rVV10": -0.22, "optB88-vdW": 0.09, "RPBE": 0.15}, {"member": "Ir(111)", "note": "Si(CH3)3(N(C(CH3)(NCH3))(CH3))* is taken as it lands from the gas, with no full bond from its Si to the slab. A form with one may be much lower, and may be the one in which it lands on another face.", "rev-vdW-DF2": -1.03, "r²SCAN+rVV10": -1.08, "optB88-vdW": -1.07, "RPBE": -1.59}, {"member": "Ni(111)", "note": "Si(CH3)3(N(C(CH3)(NCH3))(CH3))* is taken as it lands from the gas, with no full bond from its Si to the slab. A form with one may be much lower, and may be the one in which it lands on another face.", "rev-vdW-DF2": -0.55, "r²SCAN+rVV10": -0.56, "optB88-vdW": -0.51, "RPBE": -0.97}, {"member": "Ru(0001)", "note": "Si(CH3)3(N(C(CH3)(NCH3))(CH3))* is taken as it lands from the gas, with no full bond from its Si to the slab. A form with one may be much lower, and may be the one in which it lands on another face.", "rev-vdW-DF2": -0.87, "r²SCAN+rVV10": -1.03, "optB88-vdW": -0.72, "RPBE": -1.1}], "agreement": {"margin": 0.05, "all methods but RPBE": {"on_each_member's_sign": {"agree": 4, "disagree": 1}, "on_each_pair's_order": {"agree": 8, "disagree": 0, "too_close_to_tell": 2}}, "all methods": {"on_each_member's_sign": {"agree": 4, "disagree": 1}, "on_each_pair's_order": {"agree": 8, "disagree": 0, "too_close_to_tell": 2}}, "r²SCAN+rVV10 against rev-vdW-DF2": {"on_each_member's_sign": {"agree": 4, "disagree": 0, "too_close_to_tell": 1}, "on_each_pair's_order": {"agree": 8, "disagree": 0, "too_close_to_tell": 2}, "mean_difference": -0.102, "mean_absolute_difference_as_percent_of_the_mean_size": 16.7, "mean_absolute_difference_in_changes_between_members_as_percent_of_their_mean_size": 21.6}, "optB88-vdW against rev-vdW-DF2": {"on_each_member's_sign": {"agree": 4, "disagree": 0, "too_close_to_tell": 1}, "on_each_pair's_order": {"agree": 9, "disagree": 0, "too_close_to_tell": 1}, "mean_difference": 0.06, "mean_absolute_difference_as_percent_of_the_mean_size": 12.5, "mean_absolute_difference_in_changes_between_members_as_percent_of_their_mean_size": 18.6}, "RPBE against rev-vdW-DF2": {"on_each_member's_sign": {"agree": 4, "disagree": 0, "too_close_to_tell": 1}, "on_each_pair's_order": {"agree": 9, "disagree": 0, "too_close_to_tell": 1}, "mean_difference": -0.282, "mean_absolute_difference_as_percent_of_the_mean_size": 56.7, "mean_absolute_difference_in_changes_between_members_as_percent_of_their_mean_size": 69.1}}}, {"quantity": "the barrier, as the rise from the reactants to the highest of them, the top and the products, in eV", "methods_and_checks": ["Plane-wave PAW DFT. rev-vdW-DF2 made the structures and vibrations, from starts that learned potentials proposed, and r²SCAN+rVV10, optB88-vdW and RPBE are single points on those structures. optB88-vdW is close kin to rev-vdW-DF2, so their agreement shows little, and RPBE has no dispersion, so it binds large fragments too weakly. A star marks what is adsorbed. Each fragment is alone in its cell on a clean face, where a film that grows is crowded and rough. Energies are electronic, with no zero-point energy unless they say so. Against 15 barriers of small molecules on Ru, Rh, Ir and NiAl, derived from measurements (three are those of functionals that match molecular beams, one of them RPBE), the mean absolute error was 0.41 eV (46% of the mean size) in rev-vdW-DF2, 0.50 (55%) in r²SCAN+rVV10, 0.35 (39%) in optB88-vdW and 0.16 (18%) in RPBE. On average rev-vdW-DF2 put the 7 from the gas 0.56 eV (77%) too low, the 5 splittings on the surface 0.29 eV (31%) too low and the 3 recombinations 0.28 eV (22%) too high. In rev-vdW-DF2, 29 differences between them of over 0.2 eV (0.87 on average) were 58% off, and 86% had the right sign. So rev-vdW-DF2 missed our pass mark (0.2 eV and 25%, with differences under 50% off and 85% right in sign). RPBE met it. Trends between faces are barely tested. No measured case had a halogen, a precursor or a large ligand, or was on Mo or a silicide."], "members": [{"member": "Co(0001)", "note": "Si(CH3)3(N(C(CH3)(NCH3))(CH3))* is taken as it lands from the gas, with no full bond from its Si to the slab. A form with one may be much lower, and may be the one in which it lands on another face.", "rev-vdW-DF2": 0.93, "r²SCAN+rVV10": 0.97, "optB88-vdW": 1.01, "RPBE": 1.21}, {"member": "Cu(111)", "note": "Si(CH3)3(N(C(CH3)(NCH3))(CH3))* is taken as it lands from the gas, with no full bond from its Si to the slab. A form with one may be much lower, and may be the one in which it lands on another face.", "rev-vdW-DF2": 1.29, "r²SCAN+rVV10": 1.23, "optB88-vdW": 1.36, "RPBE": 1.89}, {"member": "Ir(111)", "note": "Si(CH3)3(N(C(CH3)(NCH3))(CH3))* is taken as it lands from the gas, with no full bond from its Si to the slab. A form with one may be much lower, and may be the one in which it lands on another face.", "rev-vdW-DF2": 0.84, "r²SCAN+rVV10": 0.92, "optB88-vdW": 0.8, "RPBE": 0.78}, {"member": "Ni(111)", "note": "Si(CH3)3(N(C(CH3)(NCH3))(CH3))* is taken as it lands from the gas, with no full bond from its Si to the slab. A form with one may be much lower, and may be the one in which it lands on another face.", "rev-vdW-DF2": 0.91, "r²SCAN+rVV10": 1.03, "optB88-vdW": 0.98, "RPBE": 1.04}, {"member": "Ru(0001)", "note": "Si(CH3)3(N(C(CH3)(NCH3))(CH3))* is taken as it lands from the gas, with no full bond from its Si to the slab. A form with one may be much lower, and may be the one in which it lands on another face.", "rev-vdW-DF2": 0.74, "r²SCAN+rVV10": 0.71, "optB88-vdW": 0.88, "RPBE": 1.03}], "agreement": {"margin": 0.05, "all methods but RPBE": {"on_each_member's_sign": {"agree": 5, "disagree": 0}, "on_each_pair's_order": {"agree": 7, "disagree": 1, "too_close_to_tell": 2}}, "all methods": {"on_each_member's_sign": {"agree": 5, "disagree": 0}, "on_each_pair's_order": {"agree": 6, "disagree": 2, "too_close_to_tell": 2}}, "r²SCAN+rVV10 against rev-vdW-DF2": {"on_each_member's_sign": {"agree": 5, "disagree": 0}, "on_each_pair's_order": {"agree": 8, "disagree": 0, "too_close_to_tell": 2}, "mean_difference": 0.03, "mean_absolute_difference_as_percent_of_the_mean_size": 7.0, "mean_absolute_difference_in_changes_between_members_as_percent_of_their_mean_size": 39.5}, "optB88-vdW against rev-vdW-DF2": {"on_each_member's_sign": {"agree": 5, "disagree": 0}, "on_each_pair's_order": {"agree": 8, "disagree": 1, "too_close_to_tell": 1}, "mean_difference": 0.064, "mean_absolute_difference_as_percent_of_the_mean_size": 8.5, "mean_absolute_difference_in_changes_between_members_as_percent_of_their_mean_size": 31.1}, "RPBE against rev-vdW-DF2": {"on_each_member's_sign": {"agree": 5, "disagree": 0}, "on_each_pair's_order": {"agree": 7, "disagree": 1, "too_close_to_tell": 2}, "mean_difference": 0.248, "mean_absolute_difference_as_percent_of_the_mean_size": 28.9, "mean_absolute_difference_in_changes_between_members_as_percent_of_their_mean_size": 124.4}}}]}